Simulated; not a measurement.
{"material": "amorphous Hf₀.₅Si₀.₅O₁.₄₅N₀.₃₆ on 4H-SiC", "family": "amorphous insulators on GaN and silicon carbide", "design": {"channel": "4H-SiC", "host": "Si", "guest": "Hf", "share": 0.5, "nitrogen": 0.2}, "what": "one cell of amorphous Hf₀.₅Si₀.₅O₁.₄₅N₀.₃₆", "formula": "Hf19N14O55Si19", "method": "Quenched from the melt with the learned potential PET-MAD, which also gave the vibrations, and relaxed with its cell in r²SCAN (our DFT code). The gap with vibrations is from one snapshot, so its difference from the gap at rest is noisy. A gap is at Γ. It passes over one filled level for every 20 anions, and up to as many empty ones that are spread over fewer than ten atoms. The optical permittivity is from r²SCAN in VASP.", "check_against_measurements": {"summary": "Barriers for holes were compared with 18 photoemission values from three groups, mostly of simple oxides on GaN. A change of insulator within one group's values was 0.63 eV off, against 1.03 eV for predicting no change, but among the metal oxides alone it was hardly better than predicting no change. Barriers for electrons failed the same check (1.6 eV off, no better than no change), and oxynitrides, the interface's own dipole and the other properties are unchecked.", "properties": {"barrier for holes": {"bar": "missed, with an error in a change of 0.63 eV, where 0.5 was allowed and predicting no change gives 1.03", "least_change_taken_as_resolved": "0.65 eV"}}, "failed": {"barrier for electrons": "an error in a change of 1.63 eV, against a bar of 0.50 and 1.60 for predicting no change"}}, "known_limit": "Against 12 measured cases on GaN and SiC, ten of this method's conduction edges were within about 0.8 eV, as often high as low. MgO's was about 3 eV too low, and that of an oxide of Al and Ti 1.5 eV too high. So a change in the barrier for electrons between insulators was no better than predicting none.", "caveats": ["By our own rule, a cell is partly crystallised if its cations' strongest Bragg peak is over half a perfect crystal's. Glassy ones have 0.15 to 0.4 of it, and some lie between.", "The hybrid's gaps of these glasses can miss those of real films by about 2 eV either way. Silica's is 9.9 eV against a measured 8.9 (Afanas'ev and Stesmans, 2000), and MgO's barriers on GaN are 2.3 eV for holes and 0.1 for electrons, against a measured 1.2 and 2.8 (Supardan and colleagues, 2019)."], "quench_ps": 13.8, "partly_crystallised": false, "density_g_cm3": 5.591, "optical_permittivity_zz": 3.416, "gap_ev": {"r2scan": 4.293, "hse06": 5.09, "dielectric_dependent_pbe0": 6.222, "dielectric_dependent_pbe0_with_vibrations": 6.101}, "cations": {"Hf": {"anions_around": 5.895, "median_bond_angstrom": 2.111}, "Si": {"anions_around": 4.0, "median_bond_angstrom": 1.656}}, "largest_force_left_ev_angstrom": 0.03, "structure_from_learned_potential": {"lattice_angstrom": [[11.411, 0.0, 0.0], [0.0, 11.411, 0.0], [0.0, 0.0, 11.411]], "sites_fractional": [["O", 0.2738, 0.1189, 0.71], ["O", 0.5488, 0.5729, 0.473], ["O", 0.769, 0.734, 0.2621], ["O", 0.3584, 0.5948, 0.1442], ["N", 0.5815, 0.0546, 0.3515], ["O", 0.519, 0.735, 0.6073], ["Si", 0.8601, 0.2209, 0.3376], ["Si", 0.995, 0.5608, 0.2321], ["Si", 0.547, 0.9189, 0.3022], ["O", 0.1109, 0.1301, 0.1137], ["Hf", 0.6564, 0.1002, 0.7532], ["O", 0.4893, 0.2443, 0.2926], ["N", 0.8859, 0.1018, 0.4218], ["Si", 0.7015, 0.7801, 0.1452], ["Si", 0.6113, 0.1638, 0.2569], ["O", 0.3754, 0.0267, 0.4966], ["Hf", 0.1442, 0.7388, 0.6696], ["O", 0.9948, 0.6959, 0.171], ["O", 0.6788, 0.7088, 0.7527], ["O", 0.289, 0.8196, 0.05], ["Hf", 0.9593, 0.477, 0.9802], ["Hf", 0.2186, 0.0034, 0.0609], ["Hf", 0.2614, 0.4728, 0.0888], ["O", 0.6095, 0.1391, 0.1166], ["N", 0.176, 0.7496, 0.297], ["N", 0.1196, 0.4714, 0.2212], ["Hf", 0.3351, 0.751, 0.2111], ["O", 0.5836, 0.1809, 0.6037], ["O", 0.3227, 0.4669, 0.9226], ["N", 0.7772, 0.6637, 0.4957], ["Hf", 0.908, 0.2245, 0.8477], ["O", 0.9311, 0.9437, 0.8943], ["O", 0.3998, 0.9795, 0.9445], ["O", 0.3933, 0.3062, 0.5427], ["Si", 0.2324, 0.7264, 0.4331], ["N", 0.6615, 0.4289, 0.6838], ["Hf", 0.7523, 0.0227, 0.0529], ["N", 0.7841, 0.8346, 0.0332], ["O", 0.997, 0.7015, 0.5836], ["Hf", 0.3271, 0.8323, 0.8754], ["N", 0.8832, 0.4047, 0.8383], ["O", 0.7262, 0.242, 0.2946], ["O", 0.6309, 0.0459, 0.9195], ["Si", 0.9187, 0.6171, 0.5028], ["Si", 0.3631, 0.2319, 0.2153], ["Hf", 0.2661, 0.45, 0.5845], ["Hf", 0.7088, 0.663, 0.9296], ["O", 0.1236, 0.54, 0.9545], ["O", 0.0741, 0.1786, 0.8092], ["O", 0.1726, 0.4647, 0.7306], ["Si", 0.9894, 0.1966, 0.0891], ["O", 0.8822, 0.6405, 0.9399], ["Hf", 0.6556, 0.5877, 0.6069], ["Si", 0.8741, 0.9753, 0.3423], ["O", 0.5004, 0.2124, 0.8186], ["O", 0.0635, 0.7864, 0.8312], ["O", 0.4062, 0.4754, 0.6878], ["O", 0.0228, 0.3137, 0.0127], ["N", 0.1217, 0.3793, 0.4922], ["O", 0.72, 0.2591, 0.8301], ["O", 0.0477, 0.9572, 0.6792], ["O", 0.9465, 0.2681, 0.626], ["Si", 0.5709, 0.8058, 0.7237], ["Hf", 0.5035, 0.3343, 0.6882], ["O", 0.3625, 0.3385, 0.1255], ["O", 0.7969, 0.8922, 0.428], ["O", 0.4899, 0.7844, 0.8369], ["O", 0.9005, 0.4974, 0.1463], ["Si", 0.0622, 0.8158, 0.2298], ["O", 0.1862, 0.8338, 0.5159], ["Hf", 0.9606, 0.0983, 0.5876], ["Si", 0.4972, 0.7059, 0.4604], ["O", 0.3655, 0.1114, 0.14], ["O", 0.6235, 0.8962, 0.1788], ["Si", 0.05, 0.9317, 0.8202], ["O", 0.9177, 0.3344, 0.4067], ["N", 0.0766, 0.8905, 0.1041], ["O", 0.254, 0.664, 0.8037], ["O", 0.4156, 0.9, 0.2559], ["Si", 0.2059, 0.1277, 0.8331], ["O", 0.271, 0.8657, 0.7104], ["N", 0.5885, 0.8018, 0.3924], ["Hf", 0.2327, 0.0015, 0.5868], ["O", 0.9152, 0.4917, 0.5733], ["Si", 0.9801, 0.3718, 0.5361], ["O", 0.2872, 0.1787, 0.9369], ["O", 0.9909, 0.8949, 0.3246], ["O", 0.6789, 0.4958, 0.9068], ["O", 0.1149, 0.1028, 0.5135], ["O", 0.9672, 0.5891, 0.3702], ["Si", 0.7354, 0.7681, 0.3979], ["Hf", 0.1089, 0.3265, 0.3235], ["Si", 0.7365, 0.4023, 0.8123], ["Hf", 0.9587, 0.7993, 0.9979], ["O", 0.9585, 0.2357, 0.2289], ["Hf", 0.4658, 0.1298, 0.9741], ["N", 0.1728, 0.9865, 0.8865], ["O", 0.6099, 0.9368, 0.6977], ["O", 0.2605, 0.242, 0.311], ["O", 0.2159, 0.6203, 0.5383], ["O", 0.8196, 0.0166, 0.2186], ["O", 0.6256, 0.6782, 0.0819], ["Hf", 0.4738, 0.1571, 0.4703], ["O", 0.833, 0.0959, 0.7261], ["Si", 0.2249, 0.5303, 0.8461], ["N", 0.3708, 0.7078, 0.3946], ["N", 0.8757, 0.1448, 0.0114]]}, "structure_after_r2scan": {"lattice_angstrom": [[11.305, 0.278, -0.225], [0.278, 11.541, -0.15], [-0.225, -0.15, 11.397]], "sites_fractional": [["O", 0.2751, 0.0962, 0.7176], ["O", 0.5845, 0.5783, 0.4598], ["O", 0.779, 0.7499, 0.2634], ["O", 0.3553, 0.5892, 0.1384], ["N", 0.5745, 0.0587, 0.3541], ["O", 0.5347, 0.7303, 0.6045], ["Si", 0.853, 0.2236, 0.3367], ["Si", 0.9908, 0.5646, 0.2287], ["Si", 0.5437, 0.924, 0.3025], ["O", 0.1021, 0.1234, 0.118], ["Hf", 0.6556, 0.0969, 0.7543], ["O", 0.4739, 0.2445, 0.2999], ["N", 0.8973, 0.1125, 0.423], ["Si", 0.7057, 0.7924, 0.1457], ["Si", 0.5996, 0.1667, 0.2628], ["O", 0.3737, 0.0206, 0.5003], ["Hf", 0.1688, 0.712, 0.6765], ["O", 0.9944, 0.6963, 0.1716], ["O", 0.7077, 0.702, 0.7434], ["O", 0.3059, 0.8239, 0.0495], ["Hf", 0.956, 0.4804, 0.9795], ["Hf", 0.2141, 0.9965, 0.0615], ["Hf", 0.2557, 0.4687, 0.0914], ["O", 0.5976, 0.1437, 0.1213], ["N", 0.1854, 0.746, 0.2943], ["N", 0.1146, 0.4685, 0.2202], ["Hf", 0.3429, 0.7472, 0.209], ["O", 0.575, 0.1745, 0.6076], ["O", 0.3058, 0.4425, 0.9245], ["N", 0.7936, 0.6927, 0.4975], ["Hf", 0.8999, 0.227, 0.8493], ["O", 0.9288, 0.9284, 0.8816], ["O", 0.4107, 0.9805, 0.9375], ["O", 0.388, 0.3108, 0.5392], ["Si", 0.249, 0.7168, 0.4291], ["N", 0.6489, 0.4365, 0.6827], ["Hf", 0.7474, 0.0288, 0.056], ["N", 0.7855, 0.8438, 0.0364], ["O", 0.0233, 0.6828, 0.5808], ["Hf", 0.3547, 0.8274, 0.8808], ["N", 0.8738, 0.4072, 0.8395], ["O", 0.7133, 0.244, 0.3017], ["O", 0.6296, 0.0547, 0.9197], ["Si", 0.9259, 0.6247, 0.4987], ["Si", 0.3488, 0.227, 0.2169], ["Hf", 0.2591, 0.4433, 0.5811], ["Hf", 0.6943, 0.6673, 0.9273], ["O", 0.1185, 0.5472, 0.9566], ["O", 0.0648, 0.1723, 0.7923], ["O", 0.1612, 0.5236, 0.7227], ["Si", 0.9806, 0.1956, 0.0889], ["O", 0.8732, 0.6413, 0.9397], ["Hf", 0.6929, 0.5811, 0.596], ["Si", 0.882, 0.9863, 0.3436], ["O", 0.49, 0.2141, 0.8205], ["O", 0.0713, 0.7744, 0.8176], ["O", 0.3798, 0.4547, 0.7113], ["O", 0.0105, 0.3087, 0.0109], ["N", 0.1032, 0.3842, 0.5003], ["O", 0.709, 0.2667, 0.8256], ["O", 0.0479, 0.9541, 0.6749], ["O", 0.9309, 0.2777, 0.6248], ["Si", 0.5948, 0.7979, 0.7195], ["Hf", 0.5017, 0.3323, 0.6932], ["O", 0.3527, 0.3276, 0.1246], ["O", 0.802, 0.9135, 0.4269], ["O", 0.5282, 0.7728, 0.8425], ["O", 0.8929, 0.5053, 0.1416], ["Si", 0.0661, 0.8131, 0.2272], ["O", 0.1997, 0.8143, 0.5228], ["Hf", 0.9685, 0.1062, 0.5969], ["Si", 0.5187, 0.708, 0.4553], ["O", 0.3553, 0.1058, 0.1432], ["O", 0.6228, 0.9073, 0.1811], ["Si", 0.0501, 0.9172, 0.8117], ["O", 0.9022, 0.3422, 0.4037], ["N", 0.0807, 0.8797, 0.0998], ["O", 0.2831, 0.6626, 0.8372], ["O", 0.4118, 0.9003, 0.2563], ["Si", 0.1969, 0.1144, 0.8315], ["O", 0.2846, 0.8485, 0.7186], ["N", 0.5957, 0.8126, 0.3936], ["Hf", 0.2365, 0.983, 0.5896], ["O", 0.8865, 0.502, 0.5661], ["Si", 0.9602, 0.377, 0.537], ["O", 0.273, 0.1719, 0.9385], ["O", 0.9963, 0.8976, 0.3214], ["O", 0.6674, 0.5028, 0.9081], ["O", 0.1209, 0.0972, 0.5234], ["O", 0.9679, 0.5849, 0.368], ["Si", 0.746, 0.7891, 0.3987], ["Hf", 0.0919, 0.3324, 0.3247], ["Si", 0.7255, 0.4083, 0.8122], ["Hf", 0.9565, 0.7949, 0.9897], ["O", 0.9463, 0.2433, 0.2264], ["Hf", 0.4556, 0.1352, 0.9731], ["N", 0.1662, 0.9799, 0.8867], ["O", 0.6198, 0.9304, 0.7019], ["O", 0.2447, 0.2442, 0.31], ["O", 0.2429, 0.6032, 0.5195], ["O", 0.8213, 0.0322, 0.2216], ["O", 0.6263, 0.6925, 0.0848], ["Hf", 0.4624, 0.1514, 0.473], ["O", 0.8304, 0.1005, 0.7262], ["Si", 0.2267, 0.5372, 0.8544], ["N", 0.3882, 0.7059, 0.3894], ["N", 0.8687, 0.1424, 0.0062]]}, "run_times": ["r²SCAN and HSE06 on the channel's crystal in our DFT code (8 atoms): 8 s on 16 vCPUs (Intel Xeon).", "melt, quench and vibrations of the glass with PET-MAD, 6 runs (107 atoms): 2,197 to 2,683 s each on 4 vCPUs (AMD EPYC).", "r²SCAN relaxation of the glass in our DFT code, 6 runs (107 atoms): 166 to 1,080 s each on 16 vCPUs (AMD EPYC, Intel Xeon).", "levels of the glass in our DFT code, once with HSE06 and twice with dielectric-dependent PBE0, 6 runs (107 atoms): 377 to 903 s each on 16 vCPUs (AMD EPYC, Intel Xeon).", "melt and quench of the insulator on the channel with PET-MAD, 10 runs (286 atoms): 690 to 2,000 s each on 16 vCPUs (AMD EPYC, Intel Xeon).", "r²SCAN relaxation of the stack in our DFT code, 10 runs (382 atoms): 276 to 646 s each on 16 vCPUs (AMD EPYC, Intel Xeon)."]}